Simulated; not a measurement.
{"formula": "La3Co2(CN)2N", "space_group": "I4/mmm", "property": "plasma frequency and Fermi velocity", "method": {"name": "r²SCAN", "program": "The DFT code and BoltzTraP2 26.3.1", "known_error": "In our tests on 28 metals, its plasma frequencies missed the measured ones by 13% in the median and were mostly too high, most of all in the magnets Fe and FeSn, at 1.7 and 2.6 times the measured."}, "notes": ["BoltzTraP2 interpolated the bands from 157 irreducible k-points. The sums over the Fermi surface are at 300 K, without spin–orbit coupling. The plasma frequency is Drude's, unscreened. All electrons are taken to have one mean free path λ, which isn't calculated. Correlations that make electrons heavier are left out.", "The remaining notes are on the crystal's structure and ground state.", "r²SCAN puts the magnetic metals Cr, Fe and Co too low in energy beside many of their compounds, so this crystal's energy above the hull may be too high."], "structure": {"cell": {"a": 3.647, "c": 20.208}, "sites": [["La", "2a", 0, 0, 0], ["La", "4e", 0, 0, 0.3678], ["Co", "4d", 0, 0.5, 0.25], ["C", "4e", 0, 0, 0.1968], ["N", "2b", 0, 0, 0.5], ["N", "4e", 0, 0, 0.1277]], "relaxed_in": "r²SCAN", "starting_structure": "a calculated one from the Open Quantum Materials Database"}, "values": {"plasma_frequency_eV": 3.29, "rms_fermi_velocity_1e5_m_per_s": 4.61, "resistivity_times_mean_free_path_1e-16_ohm_m2": 21.9, "lowest_plasma_frequency_eV": 2.1, "highest_plasma_frequency_eV": 3.75, "resistivity_times_mean_free_path_along_best_axis_1e-16_ohm_m2": 16.8, "resistivity_times_mean_free_path_along_worst_axis_1e-16_ohm_m2": 55.3}, "ground_state": {"method": "r²SCAN", "program": "dft", "energy_above_hull_meV_per_atom": 135, "magnetic_order": "none"}, "notes_on_the_results": {"notes": ["The plasma frequency is 3.75 eV in the ab plane and 2.10 along c, with a root mean square of 3.29. On their own k-mesh, these sums have 0.26 states per eV and atom at the Fermi level.", "The resistivity times λ is 16.8 × 10⁻¹⁶ Ω m² in the ab plane and 55.3 along c, with a harmonic mean of 21.9."]}, "run_times": {"this_property": ["r²SCAN single point with band energies (10 atoms, 324 k-points, bands at 72 k-points): 18 s on 4 vCPUs (AMD EPYC).", "r²SCAN single point with band energies, 2 runs (10 atoms, 324 k-points): 10 s (bands at 157 k-points) and 15 s (bands at 320 k-points) on 16 vCPUs (AMD EPYC).", "BoltzTraP2, band interpolation and Boltzmann transport, 2 runs (10 atoms, 4 bands): 3 s (72 irreducible k-points) and 3 s (157 irreducible k-points) on 4 vCPUs (Intel Xeon).", "Together these used 8.3 vCPU-minutes."]}}